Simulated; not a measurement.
{"material": "amorphous C₄₆N₃₀Si₂₄ at 2.791 g/cm³", "nominal_atomic_percent": {"C": 46.0, "N": 30.0, "Si": 24.0}, "how_its_cells_were_made": "Learned potentials (NEPs) cooled 6 melts of about 100 atoms (starting temperature 4300 to 5000 K) at 9.4 to 38 K/ps, at the stated density. Of several coolings of each, the amorphous one of lowest energy was annealed by the learned potential PET-MAD. The amorphous ones were 5 from NEP89. VASP, in r²SCAN+rVV10 without spin, then relaxed each glass's atoms at 0 K. Springs hindered gas molecules from forming while it was hot. The density is an input. So fast a quench leaves far more dangling bonds than a real film has, and the composition may really crystallise or unmix.", "remarks": ["Some of these results are doubtful; see the notes after them."], "cell": "Number 3 of 5. One cell's values scatter about the glass's.", "atoms_in_the_cell": {"C": 46, "N": 30, "Si": 24}, "structure": {"method": "A learned potential's quench, last relaxed in r²SCAN+rVV10 by our DFT code.", "cubic_cell_side_angstrom": 9.932, "positions_angstrom": {"C": [[1.52, 1.06, 9.85], [2.66, 8.89, 9.47], [5.84, 6.96, 8.2], [2.32, 3.56, 8.59], [4.87, 4.82, 6.26], [6.16, 1.34, 6.48], [6.16, 2.71, 6.08], [1.96, 8.13, 2.24], [7.52, 2.87, 7.93], [6.41, 5.64, 8.09], [1.37, 2.62, 8.1], [8.34, 1.62, 7.78], [1.9, 9.47, 1.84], [5.19, 9.59, 0.74], [1.6, 1.2, 8.29], [0.33, 3.06, 7.4], [2.1, 4.17, 9.76], [7.07, 0.85, 7.45], [3.17, 6.41, 9.5], [4.87, 9.17, 6.45], [4.06, 8.51, 7.41], [1.17, 4.34, 1.89], [1.25, 6.95, 1.85], [3.81, 2.75, 6.78], [3.68, 6.15, 8.2], [2.46, 5.47, 0.31], [4.71, 8.18, 0.57], [9.61, 1.81, 6.77], [1.29, 3.47, 0.8], [2.85, 0.65, 7.75], [7.16, 3.75, 6.73], [0.93, 2.07, 0.77], [1.93, 9.76, 0.41], [3.5, 7.8, 0.08], [0.52, 0.62, 7.29], [3.76, 1.34, 6.95], [6.2, 4.88, 7.01], [1.74, 5.65, 1.52], [5.96, 0.33, 9.73], [4.88, 0.63, 6.44], [3.29, 3.77, 7.61], [3.09, 9.25, 8.15], [3.88, 5.0, 7.41], [6.75, 9.74, 8.48], [4.51, 7.23, 7.8], [4.91, 3.32, 6.11]], "N": [[5.48, 6.24, 3.73], [3.39, 4.14, 3.59], [4.62, 8.74, 3.5], [5.93, 8.44, 5.85], [8.37, 4.45, 6.25], [8.53, 2.83, 4.08], [0.15, 7.43, 4.51], [8.84, 1.09, 9.04], [9.76, 6.99, 1.81], [7.64, 7.75, 0.3], [9.81, 8.16, 9.15], [4.84, 2.77, 1.04], [8.99, 5.32, 9.18], [3.87, 1.43, 3.13], [7.51, 8.12, 3.36], [7.75, 2.55, 1.39], [9.25, 0.18, 4.18], [0.69, 6.25, 6.99], [8.12, 5.48, 3.49], [6.92, 3.18, 9.07], [6.52, 5.5, 1.01], [6.64, 0.81, 3.18], [1.29, 2.12, 3.99], [6.02, 3.63, 3.27], [0.47, 9.36, 6.71], [0.67, 4.72, 4.69], [8.34, 7.69, 6.8], [8.71, 9.92, 1.36], [2.09, 9.46, 4.54], [2.85, 6.65, 4.78]], "Si": [[9.6, 4.87, 7.49], [6.13, 7.07, 0.29], [9.13, 6.88, 0.15], [1.18, 6.25, 5.29], [5.96, 7.88, 4.19], [5.04, 0.25, 2.61], [6.9, 8.21, 7.31], [7.31, 4.85, 9.51], [9.81, 7.78, 7.5], [8.37, 9.3, 9.63], [2.26, 0.82, 3.35], [4.45, 3.03, 2.65], [6.24, 2.17, 0.41], [6.53, 5.21, 2.8], [0.44, 9.07, 4.93], [8.85, 7.02, 3.31], [7.23, 2.45, 3.03], [9.06, 1.58, 0.79], [8.85, 4.43, 4.61], [4.14, 5.46, 4.52], [9.65, 1.76, 4.74], [1.64, 3.79, 3.59], [3.0, 8.15, 3.84], [8.03, 9.71, 2.94]]}}, "density": {"method": "It's an input.", "g_per_cm3": 2.79}, "pressure": {"method": "The static pressure at that density, in r²SCAN+rVV10 by our DFT code.", "known_error": "It was within 1.5 GPa of VASP's in 19 films. It depends on the quench, and isn't a prediction of a deposited film's stress.", "gpa": -1.9}, "thermal_conductivity": {"method": "Calculated by the harmonic theory of Allen and Feldman, in r²SCAN+rVV10 without spin, by our plane-wave PAW DFT code. That relaxed the cell's atoms again at its volume, to 0.003 eV/Å, and found its force constants by perturbation theory, at 500 eV and the k-point (¼, ¼, ¼). They were interpolated to 4×4×4 wavevectors. The long-ranged forces of the Born charges are left out in this cell, where the filled and empty levels at that k-point, which may be a defect's, lie within 0.5 eV, and the levels there are smeared by 0.05 eV. A mode's diffusivity sums its couplings to the others by the heat flux, and we gave that sum's delta function a Gaussian's standard deviation of 2.2 meV, which is four spacings of the lower half of the modes. The modes have Bose–Einstein statistics, and the structure is frozen at every temperature. Anharmonicity, the long free paths of sound waves, any electrons' heat and a film's interfaces are left out.", "known_error": "It failed its check, and can read far too low. For 17 films of silicon nitride, silicon and carbon at room temperature, it gave a median 0.7 of the measured value, and 0.4 to 1.0 for eight in ten. It told them apart no better than one constant does. Hydrogenated silicon came out at a third of the measured value, and a bulk diamond-like carbon at under a tenth. Three carbon films read 0.8 to 1.5 at room temperature, and 0.4 to 0.9 at 100 K.", "cautions": ["Some of these results are doubtful; see the notes after them."], "at_300_k_w_per_m_k": 1.49, "along_x_y_and_z_at_300_k_w_per_m_k": [1.34, 2.16, 0.966], "by_temperature_w_per_m_k": {"100 K": 0.47, "150 K": 0.812, "200 K": 1.1, "250 K": 1.32, "300 K": 1.49, "400 K": 1.73, "500 K": 1.87, "600 K": 1.96}, "notes_on_the_results": {"cautions": ["In this cell, halving or doubling the Gaussian changes the value at 100 K by 20%."]}}, "notes_on_the_results": {"remarks": ["1 of the 6 melts ended with crystallites or stacked layers, and is left out."]}, "run_times": ["r²SCAN+rVV10 relaxation, perturbation theory and Allen–Feldman sums in our DFT code (100 atoms): 471 s on 16 vCPUs (AMD EPYC)."]}